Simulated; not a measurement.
{"formula": "Ba2CuSi2O7", "space_group": "P-42_1m", "property": "surface energy and band edges", "of": {"face": "(1 0 0)", "termination": "O, with Ba at 1.13 Å beneath it as cut"}, "method": {"name": "r²SCAN on a slab", "program": "dft"}, "notes": ["The cut isn't flat, but goes round some atoms.", "The cut breaks 13.6 Ba–O (2.64 to 2.78 Å) and 4.5 Cu–O (1.95 Å) bonds per nm², for the two new faces together.", "The slab is bare and stoichiometric. A learned potential (PET-OMat) chose its cut and starting positions, from which r²SCAN relaxed it.", "The remaining notes are on the crystal's structure and ground state.", "r²SCAN can choose the wrong magnetic order, or give one to a crystal that really has none."], "caution": "Some of these results are doubtful; see the notes after them.", "structure": {"cell": {"a": 8.331, "c": 5.28}, "sites": [["Ba", "4e", 0.1671, 0.6671, 0.4918], ["Cu", "2a", 0, 0, 0], ["Si", "4e", 0.3658, 0.8658, 0.0235], ["O", "2c", 0, 0.5, 0.8716], ["O", "4e", 0.3662, 0.8662, 0.72], ["O", "8f", 0.0788, 0.1974, 0.846]], "relaxed_in": "r²SCAN", "starting_structure": "a measured one from the Crystallography Open Database", "slab": {"atoms": 48, "thickness_A": 16.7, "surface_cell": {"a": 5.28, "b": 8.33, "gamma": 90.0}}}, "values": {"surface_energy_J_per_m2": null, "ionisation_energy_eV": null, "electron_affinity_eV": null}, "ground_state": {"method": "r²SCAN", "program": "dft", "energy_above_hull_meV_per_atom": 25, "magnetic_order": "antiferromagnetic"}, "notes_on_the_results": {"notes": ["More than 3.5 Å below the face, neighbouring atoms move 0.5 Å against each other as the slab relaxes, so it may no longer be a piece of this crystal. So its figures are unreliable, and none is given as a value.", "The remaining notes are on the crystal's structure and ground state.", "Without a U, the gap in r²SCAN of a compound with moments on an open d shell can be several times too narrow."], "on_the_method": {"known_error": "None applies, since it gives no value."}}, "run_times": {"this_property": ["The learned potential PET-OMat, first guess at the structure, which DFT may not use (24 atoms): 11 s on 4 vCPUs (AMD EPYC).", "The learned potential PET-OMat, screening and relaxations of candidate slabs, 4 runs: from 2.3 min (at most 96 atoms, 1 face) to 8.1 min (at most 96 atoms, 10 faces) on 16 vCPUs, summing to 18 min.", "r²SCAN relaxation in a fixed cell, 5 runs (spin-polarised, cell with vacuum): from 36 s (48 atoms, 4 k-points, 5 steps) to 11 min (144 atoms, 6 k-points, 7 steps) on 16 vCPUs (AMD EPYC), summing to 17 min.", "r²SCAN single point, 8 runs (spin-polarised): from 24 s (48 atoms, 4 k-points, cell with vacuum) to 13 min (144 atoms, 12 k-points, cell with vacuum) on 16 vCPUs, summing to 23 min.", "r²SCAN single point, 2 runs (24 atoms, spin-polarised): 35 s (36 k-points) and 37 s (45 k-points) on 4 vCPUs (AMD EPYC).", "r²SCAN single point with band energies, 2 runs (spin-polarised, cell with vacuum): 89 s (72 atoms, 9 k-points, bands at 11 k-points) and 17 min (144 atoms, 12 k-points, bands at 17 k-points) on 16 vCPUs (AMD EPYC).", "r²SCAN single point with band energies (24 atoms, 36 k-points, bands at 1 k-point, spin-polarised): 32 s on 4 vCPUs (AMD EPYC).", "HSE06 single point with band energies (24 atoms, 36 k-points, bands at 5 k-points, spin-polarised): 2.0 min on 16 vCPUs (AMD EPYC).", "HSE06 single point, out of memory (96 atoms, 4 k-points, spin-polarised, cell with vacuum): 22 s on 16 vCPUs (Intel Xeon).", "HSE06 single point (48 atoms, 4 k-points, spin-polarised, cell with vacuum): 53 min on 16 vCPUs (AMD EPYC).", "Together these used 35 vCPU-hours.", "These runs were for 3 cuts of its faces together."]}}